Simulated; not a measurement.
{"formula": "Cs2AgP2O7", "space_group": "Cc", "property": "electric field gradients and quadrupole couplings", "method": {"name": "r²SCAN", "program": "dft", "known_error": "In our tests on 74 crystals, none a known magnet or with a U, 83 quadrupole couplings lay typically 10% from the measured ones, but small ones can be far off, and in four salts with nearly degenerate d orbitals Fe's Mössbauer splittings were mostly 1.6 to 3 times too large."}, "notes": ["The gradients are for atoms at rest. Vzz is the tensor's principal value of largest size. A coupling is the size of eQVzz/h, for the isotope's tabulated quadrupole moment Q (Stone, IAEA, INDC(NDS)-0833, 2021). A site's number counts its element's sites in the structure's order.", "The gradients are those of the magnetic state, whose order, uneven filling of the orbitals or slight distortion can give a site a gradient or an asymmetry that the structure's symmetry forbids. Where it makes a site's atoms differ, the largest is given. An NQR line leaves out the hyperfine field of that order, which would split it.", "The remaining notes are on the crystal's structure and ground state.", "r²SCAN can choose the wrong magnetic order, or give one to a crystal that really has none."], "caution": "Some of these results are doubtful; see the notes after them.", "values": {"sites": {"Cs1": {"Vzz_1e21_V_per_m2": -10.2, "asymmetry": 0.74, "isotope": "133Cs", "quadrupole_coupling_size_MHz": 0.845, "highest_NQR_line_MHz": 0.171}, "Cs2": {"Vzz_1e21_V_per_m2": -7.21, "asymmetry": 0.56, "isotope": "133Cs", "quadrupole_coupling_size_MHz": 0.598, "highest_NQR_line_MHz": 0.124}, "Ag": {"Vzz_1e21_V_per_m2": 2.54, "asymmetry": 0.57}, "P1": {"Vzz_1e21_V_per_m2": 6.14, "asymmetry": 0.63}, "P2": {"Vzz_1e21_V_per_m2": 6.17, "asymmetry": 0.36}, "O1": {"Vzz_1e21_V_per_m2": 7.45, "asymmetry": 0.08, "Vzz_axis": "towards a neighbouring P", "isotope": "17O", "quadrupole_coupling_size_MHz": 4.61, "highest_NQR_line_MHz": 1.38}, "O2": {"Vzz_1e21_V_per_m2": 7.91, "asymmetry": 0.96, "Vzz_axis": "at 21° to its shortest bond (to P)", "isotope": "17O", "quadrupole_coupling_size_MHz": 4.9, "highest_NQR_line_MHz": 1.3}, "O3": {"Vzz_1e21_V_per_m2": 7.32, "asymmetry": 0.14, "Vzz_axis": "towards a neighbouring P", "isotope": "17O", "quadrupole_coupling_size_MHz": 4.53, "highest_NQR_line_MHz": 1.35}, "O4": {"Vzz_1e21_V_per_m2": 9.32, "asymmetry": 0.57, "Vzz_axis": "at 17° to its shortest bond (to P)", "isotope": "17O", "quadrupole_coupling_size_MHz": 5.77, "highest_NQR_line_MHz": 1.64}, "O5": {"Vzz_1e21_V_per_m2": 12.8, "asymmetry": 0.48, "Vzz_axis": "at 24° to its shortest bond (to P)", "isotope": "17O", "quadrupole_coupling_size_MHz": 7.91, "highest_NQR_line_MHz": 2.28}, "O6": {"Vzz_1e21_V_per_m2": 8.83, "asymmetry": 0.54, "Vzz_axis": "at 16° to its shortest bond (to P)", "isotope": "17O", "quadrupole_coupling_size_MHz": 5.47, "highest_NQR_line_MHz": 1.56}, "O7": {"Vzz_1e21_V_per_m2": 8.85, "asymmetry": 0.76, "Vzz_axis": "at 23° to its shortest bond (to P)", "isotope": "17O", "quadrupole_coupling_size_MHz": 5.48, "highest_NQR_line_MHz": 1.51}}}, "structure": {"cell": {"a": 7.214, "b": 13.367, "c": 10.37, "beta": 109.05}, "sites": [["Cs", "4a", 0, 0.0401, 0], ["Cs", "4a", 0.1295, 0.2859, 0.6949], ["Ag", "4a", 0.0335, 0.3889, 0.1544], ["P", "4a", 0.2522, 0.208, 0.3788], ["P", "4a", 0.3897, 0.0014, 0.3518], ["O", "4a", 0.0632, 0.186, 0.4035], ["O", "4a", 0.0834, 0.4961, 0.3202], ["O", "4a", 0.2376, 0.0712, 0.7701], ["O", "4a", 0.2539, 0.2953, 0.2843], ["O", "4a", 0.3076, 0.113, 0.3], ["O", "4a", 0.4215, 0.005, 0.005], ["O", "4a", 0.4317, 0.2253, 0.5078]], "relaxed_in": "r²SCAN", "starting_structure": "a guess, made by putting other elements into another crystal's structure, and relaxing or resizing it with learned potentials"}, "ground_state": {"method": "r²SCAN", "program": "dft", "energy_above_hull_meV_per_atom": 0, "magnetic_order": "antiferromagnetic"}, "notes_on_the_results": {"notes": ["By Löwdin's projections, O4's p orbital along the axis of Vzz holds 1.55 electrons, and the two across it 1.76 each on average; O5's p orbital along the axis of Vzz holds 1.48 electrons, and the two across it 1.79 each on average; O7's p orbital along the axis of Vzz holds 1.54 electrons, and the two across it 1.75 each on average. These counts move charge from anions to cations, so they compare only between sites with like neighbours, and to about 0.03 electron. In our tests such counts followed large changes of a gradient, but not always those of about 10%.", "Where the asymmetry is near 1, Vzz's sign and axis say little.", "The remaining notes are on the crystal's structure and ground state.", "Without a U, the gap in r²SCAN of a compound with moments on an open d shell can be several times too narrow."]}, "run_times": {"this_property": ["r²SCAN single point with electric field gradients (48 atoms, 40 k-points, spin-polarised): 3.2 min on 16 vCPUs (Intel Xeon).", "r²SCAN single point (48 atoms, 40 k-points, spin-polarised): 5.0 min on 16 vCPUs (Intel Xeon).", "Together these used 2.2 vCPU-hours."]}}